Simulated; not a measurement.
{"formula": "C10H17N5O5", "space_group": "P2_1", "property": "refractive index and optical absorption", "method": {"name": "r²SCAN+rVV10 by independent particles, moved to HSE06's gap, without excitons, local fields, phonons or spin–orbit coupling", "program": "dft", "known_error": "In our tests on three crystals of molecules or rare-gas atoms the refractive index was 6 to 9% too high, partly because their relaxed cells are denser than the measured ones."}, "notes": ["The onsets rest on HSE06's gap, which is too narrow in such crystals, and leave out excitons, which lower a real edge and so take back much of that error, or reverse it. In our two tests, that gap lay 0.3 and 0.4 eV above the measured edge of absorption.", "Coordinates of k are in the reciprocal axes of the conventional cell.", "The remaining notes are on the crystal's structure and ground state.", "In a crystal of molecules, the gap in r²SCAN+rVV10 was typically 35 to 45% narrower than by G₀W₀ in our tests."], "caution": "The crystal's structure or ground state is in some doubt; see the notes after the results.", "structure": {"cell": {"a": 11.582, "b": 4.672, "c": 12.179, "beta": 106.36}, "sites": [["C", "2a", 0.0097, 0, 0.1182], ["C", "2a", 0.0487, 0.6452, 0.2412], ["C", "2a", 0.1295, 0.9307, 0.1449], ["C", "2a", 0.2278, 0.0636, 0.1052], ["C", "2a", 0.2944, 0.3451, 0.4823], ["C", "2a", 0.3007, 0.8836, 0.7865], ["C", "2a", 0.3421, 0.0904, 0.206], ["C", "2a", 0.3472, 0.1672, 0.4044], ["C", "2a", 0.3752, 0.6989, 0.8851], ["C", "2a", 0.4429, 0.2356, 0.1695], ["H", "2a", 0.0329, 0.4806, 0.2978], ["H", "2a", 0.0419, 0.6617, 0.9378], ["H", "2a", 0.014, 0.9602, 0.5157], ["H", "2a", 0.1273, 0.2906, 0.8197], ["H", "2a", 0.1235, 0.7997, 0.5985], ["H", "2a", 0.1996, 0.2749, 0.0688], ["H", "2a", 0.2033, 0.2702, 0.4763], ["H", "2a", 0.2494, 0.9359, 0.0382], ["H", "2a", 0.264, 0.4388, 0.273], ["H", "2a", 0.2907, 0.5703, 0.4583], ["H", "2a", 0.3448, 0.4787, 0.6502], ["H", "2a", 0.3189, 0.5289, 0.9035], ["H", "2a", 0.3552, 0.1178, 0.6337], ["H", "2a", 0.3699, 0.8762, 0.238], ["H", "2a", 0.4063, 0.8356, 0.9601], ["H", "2a", 0.4588, 0.34, 0.6038], ["H", "2a", 0.4823, 0.3497, 0.8515], ["O", "2a", 0.0386, 0.7795, 0.5573], ["O", "2a", 0.2574, 0.1091, 0.8119], ["O", "2a", 0.2888, 0.7974, 0.6846], ["O", "2a", 0.4111, 0.9562, 0.4423], ["O", "2a", 0.4491, 0.4998, 0.1661], ["N", "2a", 0.0397, 0.3159, 0.8198], ["N", "2a", 0.1527, 0.7082, 0.2223], ["N", "2a", 0.3161, 0.2551, 0.2965], ["N", "2a", 0.3692, 0.3158, 0.6019], ["N", "2a", 0.476, 0.5664, 0.8573]], "relaxed_in": "r²SCAN+rVV10", "starting_structure": "a measured one from the Crystallography Open Database"}, "values": {"refractive_index_at_long_wavelengths": 1.64, "electronic_permittivity": 2.68, "refractive_index_at_589_nm": 1.66, "refractive_index_at_589_nm_by_polarisation": {"at 32° from c": 1.63, "along b": 1.67, "at 15° from a": 1.68}, "birefringence_at_long_wavelengths": 0.045, "birefringence_at_589_nm": 0.048, "abbe_number": 44, "onset_of_direct_absorption_at_1_per_μm_eV": 5.44, "onset_above_band_gap_eV": 0.21, "onset_of_direct_absorption_at_10_per_μm_eV": 5.83, "direct_absorption_at_589_nm_per_μm": 0, "efficiency_of_an_ideal_solar_cell_0.5_μm_thick_by_direct_absorption_percent": 0.0}, "ground_state": {"method": "r²SCAN+rVV10", "program": "dft", "energy_above_hull_meV_per_atom": 135, "magnetic_order": "none"}, "notes_on_the_results": {"notes": ["Every transition is moved up by 0.93 eV, which makes the least direct gap 5.42 eV, as in HSE06. The band gap in HSE06 is 5.22 eV, and without phonons nothing is absorbed between the two.", "The transition across r²SCAN+rVV10's least direct gap, at a point near k = (0, 0.45, 0), is weak: its Kane energy 2|p|²/m is 0.03 eV, as a mean over polarisations. Several states lie at each end, and the Kane energy is summed over those at one end. The first transition at that point whose mean Kane energy is 1 eV or more lies 0.44 eV higher.", "Some polarisation reaches 1 per μm at 5.42 eV, and at 5.72 eV all of them do, a spread of 0.29 eV. The first polarisation lies at 4° from a and the last nearly perpendicular to the ab plane, 89° apart.", "Up to 12 eV, the mean ε₂, smoothed by 0.1 eV, has peaks of 2.4 at 7.0 eV, 1.9 at 7.8 eV and 1.6 at 9.1 eV.", "The remaining notes are on the crystal's structure and ground state.", "The crystal's relaxation moved far from the starting structure."]}, "run_times": {"this_property": ["HSE06 single point with band energies (74 atoms, 12 k-points, bands at 9 k-points): 1.9 min on 16 vCPUs (Intel Xeon).", "r²SCAN+rVV10 single point with independent-particle optics (74 atoms, 24 k-points, 12-point k-mesh for the optics, 276 bands, k·p interpolation between the k-points): 1.8 min on 16 vCPUs (Intel Xeon).", "r²SCAN+rVV10 single point with independent-particle optics (74 atoms, 24 k-points, 1 k-point for the optics, 107 empty bands): 25 s on 16 vCPUs (AMD EPYC).", "Together these used 66 vCPU-minutes."]}}